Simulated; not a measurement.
{"formula": "Co3(C4O4)2(OH)2", "space_group": "C2/m", "property": "electronic permittivity and Born charges", "method": {"name": "HSE06 perturbation theory, with the ions held, on the structure from r²SCAN, in its magnetic order", "program": "dft", "known_error": "In our tests of HSE06 on 15 magnetic insulators, beside four in which it gave no value or didn't finish, the electronic permittivity was typically 6% from the measured one, and no crystal's mean error was much over 10%, except in two compounds of Eu, whose values were 20 and 51% too high, but no tested crystal was molecular or hydrogen-bonded."}, "notes": ["The indices and the reflectance, at normal incidence, hold well below the gap and above the vibrations, and the polarisability is by Clausius and Mossotti's relation. A single permittivity is a mean over directions, and the single index and the reflectance follow from the mean electronic permittivity. The principal indices are listed lowest first, and the birefringence is their spread.", "Tensors have x along a and y in the plane of a and b, and a Born tensor is that of the atom at its site's listed position, with a row for each direction of the field. An element's sites are numbered in the structure's order.", "The remaining notes are on the crystal's structure and ground state.", "r²SCAN can choose the wrong magnetic order, or give one to a crystal that really has none."], "caution": "Some of these results are doubtful; see the notes after them.", "structure": {"cell": {"a": 9.583, "b": 12.597, "c": 5.425, "beta": 90.31}, "sites": [["Co", "2a", 0, 0, 0], ["Co", "4h", 0, 0.1232, 0.5], ["H", "4i", 0.2022, 0, 0.3413], ["C", "8j", 0.1914, 0.2428, 0.1611], ["C", "8j", 0.195, 0.1884, 0.9217], ["O", "4i", 0.1022, 0, 0.3265], ["O", "8j", 0.1212, 0.2375, 0.3527], ["O", "8j", 0.1284, 0.1127, 0.8239]], "relaxed_in": "r²SCAN", "starting_structure": "a measured one from the Crystallography Open Database"}, "values": {"electronic_permittivity": 2.78, "refractive_index": 1.67, "principal_refractive_indices": [1.612, 1.628, 1.755], "birefringence": 0.143, "reflectance_below_the_gap": 0.062, "electronic_polarisability_Å3_per_formula_unit": 29.1, "electronic_permittivity_tensor": [[2.71, 0, -0.2], [0, 2.65, 0], [-0.2, 0, 2.97]], "born_charges_e": [{"site": "Co1", "mean": 2.36, "tensor": [[2.2, 0, -0.27], [0, 2.9, 0], [0.55, 0, 1.99]]}, {"site": "Co2", "mean": 2.5, "tensor": [[2.32, 0, 0.19], [0, 2.25, 0], [-0.33, 0, 2.91]]}, {"site": "H", "mean": 0.3, "tensor": [[0.2, 0, -0.01], [0, 0.39, 0], [0.03, 0, 0.31]]}, {"site": "C1", "mean": 1.03, "tensor": [[1.01, -0.43, -2.11], [-0.15, -0.48, -0.8], [-1.85, -0.49, 2.55]]}, {"site": "C2", "mean": 1.07, "tensor": [[0.97, 1.78, 1.52], [1.28, 2.25, 1.36], [1.28, 1.25, 0]]}, {"site": "O1", "mean": -1.38, "tensor": [[-0.91, 0, -0.05], [0, -1.8, 0], [-0.01, 0, -1.43]]}, {"site": "O2", "mean": -1.56, "tensor": [[-1.59, -0.39, 1.44], [-0.33, -0.54, 0.4], [1.4, 0.36, -2.55]]}, {"site": "O3", "mean": -1.84, "tensor": [[-1.74, -1.54, -0.85], [-1.39, -2.39, -0.86], [-0.82, -0.76, -1.39]]}]}, "ground_state": {"method": "r²SCAN", "program": "dft", "energy_above_hull_meV_per_atom": 296, "magnetic_order": "ferromagnetic", "kind_of_order_is_decided_in_this_method": false}, "notes_on_the_results": {"notes": ["Where the gap without exact exchange is narrow or closed, as it is here, HSE06's electronic permittivity can be far off.", "The structure's stability wasn't tested in HSE06. In r²SCAN a vibration at Γ is imaginary, at 426i cm⁻¹.", "The remaining notes are on the crystal's structure and ground state.", "The magnetic order is undecided, since the lowest states are too close to rank with confidence.", "The gap depends on the order: in r²SCAN and on the same k-points, another state, with opposed spins and no net moment, has a gap that is 0.11 eV wider.", "Without a U, the gap in r²SCAN of a compound with moments on an open d shell can be several times too narrow."]}, "run_times": {"this_property": ["HSE06 single point (23 atoms, 30 k-points, spin-polarised): 64 s on 16 vCPUs (AMD EPYC).", "HSE06 DFPT permittivity and Born charges with their ground state (23 atoms, 30 k-points, further k-points of its own for the field's response, spin-polarised): 6.4 min on 32 vCPUs (AMD EPYC).", "Together these used 3.7 vCPU-hours."]}}